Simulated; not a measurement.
{"formula": "KLi2AcSb2", "space_group": "P-3m1", "property": "orbital make-up of the electronic states", "method": {"name": "r²SCAN+rVV10, with Löwdin's projections of the states", "program": "our DFT code", "known_error": "In our tests on 61 crystals, our DFT code and VASP agreed within 0.05 eV on a centre and 1 point on a share nine times in ten, but another choice of orbitals often changes a share by 10 to 60% of itself, and typically moves a centre by 0.1 eV, or by 0.3 for an early metal's d and 0.7 for a metal's p."}, "notes": ["Our DFT code projects the states on free atoms' orbitals, made orthogonal by Löwdin's method, and our own script averages over energy, so counts and shares are approximate.", "A shell's centre is the mean energy of the middle 80% of its filled states, over all its element's atoms, and its marks are the means around their 10% and 90% points. Its count includes its share of the bonds, so a formally empty shell has one too.", "Energies are from the valence-band top, and states are counted down to −12 eV, or −17 for K 3p, Ac 6d, Sb 5s and Sb 5p. A shell may have gaps between its marks, so its centre is a mean and needn't be a level. Weight in a distant band can pull a mark far out, and the centre too.", "The shares of the highest filled and the lowest empty state are means over any states that are degenerate with them. Those within 0.3 eV can differ, since a flatter band nearby can outweigh that state.", "The rest of the states lies in shells that aren't named, such as most elements' outer s, or in no orbital, as between the atoms. Most metals' empty p shells aren't projected on, so their neighbours' counts and shares take in part of that weight.", "The d shell of Ac is wide enough to take in part of the neighbours' states, so its weight in the filled states can be too high.", "The f shell of Ac is empty in the free atom, so its count is mixed in from other states, and its weight in the filled states depends much on the projection.", "These states are calculated without spin–orbit coupling, which would split Sb 5p.", "The remaining notes are on the crystal's structure and ground state.", "Without spin–orbit coupling, a narrow gap in r²SCAN+rVV10 of a compound of Sb, Te, Hg or Tl can be too wide as well as too narrow.", "With spin–orbit coupling a gap in r²SCAN+rVV10 is usually too narrow, so it needn't be nearer the real one than the gap without."], "structure": {"cell": {"a": 4.808, "c": 8.966}, "sites": [["K", "1a", 0, 0, 0], ["Li", "2d", "1/3", "2/3", 0.2363], ["Ac", "1b", 0, 0, 0.5], ["Sb", "2d", "1/3", "2/3", 0.725]], "relaxed_in": "r²SCAN+rVV10", "starting_structure": "a calculated one from the Alexandria database"}, "values": {"filled_shells": {"K 3p": {"electrons_per_atom": 6.0, "centre_eV": -14.4, "lower_mark_eV": -14.4, "upper_mark_eV": -14.4}, "Ac 6d": {"electrons_per_atom": 2.0, "centre_eV": null, "lower_mark_eV": null, "upper_mark_eV": -0.8}, "Ac 5f": {"electrons_per_atom": 0.4, "centre_eV": -1.9, "lower_mark_eV": -8.1, "upper_mark_eV": -0.4}, "Sb 5s": {"electrons_per_atom": 1.6, "centre_eV": -8.17, "lower_mark_eV": -8.5, "upper_mark_eV": -7.7}, "Sb 5p": {"electrons_per_atom": 4.3, "centre_eV": -1.31, "lower_mark_eV": -2.4, "upper_mark_eV": -0.5}}, "shares_within_0.3_eV_of_the_valence_band_top_percent": {"Sb 5p": 84, "Ac 5f": 8, "Ac 6d": 3, "the rest": 5}, "shares_within_0.3_eV_of_the_conduction_band_bottom_percent": {"Ac 6d": 71, "Sb 5p": 12, "Ac 5f": 2, "Sb 5s": 1, "the rest": 15}, "shares_of_the_highest_filled_state_percent": {"Sb 5p": 86, "Ac 5f": 11, "the rest": 3}, "shares_of_the_lowest_empty_state_percent": {"Ac 6d": 76, "Sb 5p": 10, "the rest": 14}}, "ground_state": {"method": "r²SCAN+rVV10", "program": "our DFT code", "energy_above_hull_meV_per_atom": 0, "magnetic_order": "none"}, "notes_on_the_results": {"notes": ["Part of Ac 6d lies far down, among the s bands, which pull its lower mark down to −8.1 eV, and can pull its centre too, which comes out at −2.20 eV, so neither is given as a value.", "The highest energy at which K 3p holds most of the states is −14.36 eV, and the next band begins 5.50 eV above that."]}, "run_times": {"this_property": ["Our DFT code, r²SCAN+rVV10 single point with density of states (6 atoms, 108 k-points, 1,183-point k-mesh for the density of states): 16 s on 16 vCPUs (Intel Xeon)."]}}